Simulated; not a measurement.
{"formula": "MgIrIn2", "space_group": "Cmcm", "property": "Mössbauer parameters", "of": {"nucleus": "193Ir"}, "method": {"name": "r²SCAN", "program": "dft", "known_error": "These runs use's own PAW data, which differ from the ground state's."}, "notes": ["Spin–orbit coupling is left out, which can move the gradients at and beside Ir and In. In our tests it moved some heavy elements' by next to nothing, and Bi's in Bi₂Se₃ by over half.", "Where the asymmetry is near 1, the signs and Vzz's axis say little."], "caution": "The crystal's structure or ground state is in some doubt; see the notes after the results.", "structure": {"cell": {"a": 3.986, "b": 9.728, "c": 8.362}, "sites": [["Mg", "4c", 0, 0.0583, 0.25], ["Ir", "4c", 0, 0.7671, 0.25], ["In", "8f", 0, 0.3571, 0.0528]], "relaxed_in": "r²SCAN", "starting_structure": "a calculated one from the Alexandria database"}, "values": {"sites": {"Ir": {"isomer_shift_mm_per_s": -0.04, "quadrupole_splitting_mm_per_s": 1.28, "Vzz_1e21_V_per_m2": 7.53, "asymmetry": 0.81, "Vzz_axis": "along a"}}}, "ground_state": {"method": "r²SCAN", "program": "dft", "energy_above_hull_meV_per_atom": 17, "magnetic_order": "none"}, "notes_on_the_results": {"notes": ["The parameters are for atoms at rest. Velocities are for the γ ray of 73 keV. The splitting has the sign of eQVzz, for the ground level's tabulated quadrupole moment Q of +751 mb (Stone, IAEA, INDC(NDS)-0833, 2021).", "By Löwdin's projections in the DFT code, Ir's d orbitals hold 8.42 electrons, and dxy + dx²−y² − (dxz + dyz)/2 − dz² is +0.01, with z along the axis of Vzz. These counts move charge from anions to cations, so they compare only between sites with like neighbours, and to about 0.03 electron. A positive imbalance makes Vzz more positive, but uneven p orbitals, which aren't counted, often outweigh it.", "The isomer shift is against Ir metal, from the density at the nucleus by a straight line that is fitted to the measured shifts of 7 sites. So few sites make the known error itself unsure, and five of them are complex ions, which we calculated in salts of our own choice.", "The remaining notes are on the crystal's structure and ground state.", "The crystal lies 17 meV per atom above another structure of this formula, one built by analogy with a form of MgRhIn₂, in space group Pnma."]}, "run_times": {"this_property": ["r²SCAN single point with electric field gradients (8 atoms, 2,520 k-points): 2.3 min on 4 vCPUs (Intel Xeon).", "r²SCAN single point with electric field gradients on a coarser k-mesh as a check (8 atoms, 1,176 k-points): 35 s on 4 vCPUs (Intel Xeon).", "r²SCAN single point (8 atoms, 576 k-points): 29 s on 4 vCPUs (AMD EPYC).", "Together these used 13 vCPU-minutes."]}}